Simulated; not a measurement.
{"formula": "La2O3", "space_group": "P-3m1", "property": "relaxed structure and ground state", "method": {"name": "SCAN", "program": "VASP 6.6.1", "in_general": "The crystal is relaxed with density functional theory in VASP, a plane-wave PAW code, using SCAN, a meta-GGA functional, with spin. DFT starts from a learned potential's guess (PET-MAD or PET-OMat) where that lies near the starting structure, and from the starting structure too where the guess goes far. A few collinear magnetic orders are tried wherever a moment survives, and the relaxation keeps the starting symmetry unless such an order lowers it. All this is at 0 K, for perfectly ordered crystals, without zero-point energy, spin–orbit coupling, a Hubbard U or long-range dispersion forces. VASP gives the energies, forces and stresses, and our own optimiser moves the atoms and the cell, with the stress corrected for the finite cutoff."}, "structure": {"cell": {"a": 3.921, "c": 6.118}, "sites": [["La", "2d", "1/3", "2/3", 0.2462], ["O", "1a", 0, 0, 0], ["O", "2d", "1/3", "2/3", 0.6476]], "relaxed_in": "SCAN", "starting_structure": "a calculated one from the Materials Project", "before_relaxation": {"space_group": "P-3m1", "cell": {"a": 3.931, "c": 6.112}, "sites": [["La", "2d", "1/3", "2/3", 0.2462], ["O", "1a", 0, 0, 0], ["O", "2d", "1/3", "2/3", 0.6459]]}}, "values": {"volume_Å3_per_atom": 16.29, "density_g_per_cm3": 6.64, "formation_energy_eV_per_atom": -3.733, "band_gap_eV": 4.19, "least_direct_gap_eV": 4.32, "magnetic_order": "none"}, "notes_on_the_results": {"notes": ["Relaxed La₂O₃: space group P-3m1, 5 atoms in the primitive cell, 16.29 Å³ per atom, 6.64 g/cm³", "Neighbours: La has 7 O (3 at 2.36, 1 at 2.46 and 3 at 2.72 Å). O1 has 6 La at 2.72 Å. O2 has 4 La (3 at 2.36 and 1 at 2.46 Å). The shortest La–La distance is 3.77 Å.", "Formation energy: −3.733 eV per atom, from double hcp La (space group P6_3/mmc) and O₂ molecules.", "Magnetism: no moments survive from a start with parallel spins.", "Band gap (SCAN): 4.19 eV, indirect, from L to K. The least direct gap is 4.32 eV, at K."]}, "run_times": {"this_calculation": ["VASP, SCAN single point, 2 runs (5 atoms): 67 s (75 k-points, spin-polarised, light settings) and 71 s (288 k-points) on 4 vCPUs (AMD EPYC).", "The learned potential PET-OMat, finite-difference Hessian to precondition DFT's relaxation (5 atoms): 10 s on 4 vCPUs (AMD EPYC).", "VASP, SCAN relaxation (5 atoms, 75 k-points, 8 steps): 4.8 min on 4 vCPUs (AMD EPYC).", "VASP, SCAN single point with band energies (5 atoms, 144 k-points, bands at 177 k-points): 3.5 min on 4 vCPUs (AMD EPYC).", "Together these used 43 vCPU-minutes."]}}